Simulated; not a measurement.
{"formula": "CuPd3Se6", "space_group": "R3", "property": "optical response and colour of a metal", "method": {"name": "r²SCAN", "program": "dft", "known_error": "In our tests on 21 metals, its reflectance near 633 nm missed the measured one by 4 percentage points in the median, but by 19 to 28 in copper, TiN and AuAl₂, and in an earlier test by 38 in VN."}, "notes": ["The spectrum is that of independent particles, without local fields or spin–orbit coupling. The free electrons' damping isn't calculated, but taken as 0.1 eV. The transitions between bands are smeared by 0.1 eV, and their lifetimes, which would smooth peaks and dips, are left out.", "A reflectance is a flat surface's at normal incidence, and the colour is that of its mirror reflection in daylight. They and ε are means over polarisations. The film is free-standing and has that mean ε, and the sunlight is AM1.5G. The sphere is far smaller than the wavelength, and a value for a range is a mean over photon energy. The dip is the lowest clear local minimum from 390 to 750 nm, and its place is only rough.", "The lowest plasmon is taken as the first energy at which ε₁ rises through zero with an ε₂ under 2, or under 5 if that zero is sharp. The strongest peak of energy loss can lie far higher. Over 8 eV ε₁ often grazes zero, so the plasmon can be many eV wide, and another zero could have counted. Its energy hasn't been tested against measurement."], "structure": {"cell": {"a": 6.428, "c": 16.8}, "sites": [["Cu", "3a", 0, 0, 0], ["Pd", "3a", 0, 0, 0.1982], ["Pd", "3a", 0, 0, 0.5068], ["Pd", "3a", 0, 0, 0.7011], ["Se", "9b", 0.0007, 0.3067, 0.6024], ["Se", "9b", 0.0072, 0.6999, 0.1002]], "relaxed_in": "r²SCAN", "starting_structure": "a calculated one from the Alexandria database"}, "values": {"unscreened_plasma_energy_of_free_electrons_eV": 2.77, "least_unscreened_plasma_energy_over_polarisations_eV": 2.54, "polarisation_of_plasmon_and_onset": "across c", "lowest_plasmon_eV": 19.49, "interband_onset_eV": null, "reflectance_percent": {"450 nm": 62, "550 nm": 61, "633 nm": 59, "650 nm": 59}, "permittivity_at_633_nm": {"ε1": -4.3, "ε2": 21}, "dip_in_reflectance": {"wavelength_nm": 620, "reflectance_percent": 59}, "interband_ε2": {"0.5 eV": 120, "0.75 eV": 76, "1 eV": 45, "1.25 eV": 30, "1.5 eV": 23, "2 eV": 20, "3 eV": 8.7, "5 eV": 3.0}, "plasmonic_quality_−ε1/ε2_at_633_nm": 0.21, "colour_CIELAB": {"L*": 82, "a*": -2, "b*": -1, "C*": 2}, "sunlight_absorbed_by_an_opaque_piece_percent": 36, "daylight_through_a_10_nm_film_percent": 22, "width_of_hyperbolic_range_eV": 0.0, "absorption_of_a_small_sphere_in_water_um2_per_um3": {"400 to 700 nm": 18, "700 to 1350 nm": 5.1}, "mean_interband_ε2_from_800_to_2500_nm": 54}, "ground_state": {"method": "r²SCAN", "program": "dft", "energy_above_hull_meV_per_atom": 69, "magnetic_order": "none"}, "notes_on_the_results": {"notes": ["The free electrons' plasma energy is 2.77 eV (2.9 across c and 2.5 along c). The plasmon is given for light polarised across c, where the crystal conducts best. That polarisation's ε₁ first rises through zero at 0.22 eV, but with an ε₂ of 123 that is too damped to count as a plasmon. The lowest zero that is sharp, or has little loss, is the plasmon at 19.49 eV.", "Up to 8 eV, the mean ε₂ of the transitions between bands has a local peak of 123 at 0.5 eV. For light polarised across c, the ε₂ of the transitions between bands is already over 1 at 0.3 eV, the lowest energy that is looked at, so no onset is given. A clear window, in which it stays under 1 just above the plasmon, is looked for only where the plasmon lies under 5 eV.", "At 633 nm, depending on the polarisation, it reflects 57% across c and 62% along c, a contrast of 5 points.", "Between 0.5 and 5 eV, a small sphere of it in water absorbs with its most prominent peak at 4.32 eV, where its cross-section for each volume is 109 μm² per μm³ and ε is −2.0 + 3.3i for the polarisation that absorbs most. The sphere's plasmon needs ε₁ near −3.5 and a small ε₂.", "From 4.90 eV to 5.32 eV, ε₁ is negative for one polarisation and positive for another, and that is the widest of several such stretches. But to count as hyperbolic it has to be larger in size than ε₂ in both, and no such range is 0.05 eV wide. Within that stretch it comes nearest at 5.12 eV, where ε is 0.41 + 2.8i across c and −0.48 + 3.2i along c."]}, "run_times": {"this_property": ["r²SCAN single point with independent-particle optics (10 atoms, 7×7×7 k-mesh, 158 bands, k·p interpolation between the k-points): 2.7 min on 4 vCPUs (AMD EPYC)."]}}